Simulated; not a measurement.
{"formula": "PdGe14Si17", "space_group": "Pm", "property": "Bader charges", "method": {"name": "r²SCAN, with Bader's analysis of the density", "program": "our DFT code", "known_error": "In our tests on over 100 crystals, our DFT code's and VASP's mean charges of an element differed by 0.01 e in the median, and by about 0.3 e at most, in perchlorates, where our DFT code's match a calculation with all the electrons."}, "notes": ["Sites are numbered by element in the order of the structure's list, and are given only where an element's atoms differ by 0.05 e or more.", "A Bader charge is not an oxidation state: in a salt it's usually smaller, and in an alloy it also counts how the atoms share the space.", "Our own script averages the atoms' charges, and gives any maximum of the density on a bond between two like atoms of a non-metal or metalloid to those atoms.", "Electrons between the atoms, as in an electride, count as an atom's unless the density has a maximum there."], "values": {"mean_charges_e": {"Pd": -0.79, "Ge": -0.18, "Si": 0.2}, "charges_of_unlike_sites_e": {"Ge1": -0.35, "Ge2": -0.27, "Ge3": -0.09, "Ge4": -0.18, "Ge5": -0.15, "Ge6": -0.27, "Ge7": -0.27, "Ge8": -0.27, "Ge9": 0.09, "Ge10": -0.1, "Ge11": -0.09, "Ge12": -0.09, "Ge13": -0.33, "Ge14": -0.18, "Si1": 0.08, "Si2": 0.54, "Si3": 0.09, "Si4": 0.1, "Si5": 0.02, "Si6": 0.48, "Si7": 0.26, "Si8": 0.18, "Si9": 0.26, "Si10": 0.26, "Si11": 0.1, "Si12": 0.27, "Si13": 0.27, "Si14": 0.1, "Si15": 0.08, "Si16": 0.1, "Si17": 0.17}, "mean_basin_volumes_Å3": {"Pd": 24.3, "Ge": 22.6, "Si": 19.7}}, "structure": {"cell": {"a": 5.557, "b": 3.911, "c": 31.128, "beta": 90.86}, "sites": [["Pd", "1a", 0.0149, 0, 0.0057], ["Ge", "1a", -0.0265, 0, 0.1229], ["Ge", "1a", -0.0029, 0, 0.3761], ["Ge", "1a", 0.7415, 0, 0.311], ["Ge", "1a", 0.7634, 0, 0.5639], ["Ge", "1a", 1.029, 0, 0.8782], ["Ge", "1b", 0.2258, 0.5, 0.2472], ["Ge", "1b", 0.247, 0.5, 0.4989], ["Ge", "1b", 0.2683, 0.5, 0.7491], ["Ge", "1b", 0.2555, 0.5, 0.9935], ["Ge", "1b", 0.2905, 0.5, 0.8767], ["Ge", "1b", 0.4814, 0.5, 0.312], ["Ge", "1b", 0.5015, 0.5, 0.5639], ["Ge", "1b", 0.4746, 0.5, 0.0629], ["Ge", "1b", 0.5345, 0.5, 0.8123], ["Si", "1a", 0.0164, 0, 0.6276], ["Si", "1a", 0.7878, 0, 0.9431], ["Si", "1a", 0.7202, 0, 0.1857], ["Si", "1a", 0.7427, 0, 0.4382], ["Si", "1a", 0.7646, 0, 0.6884], ["Si", "1a", 0.7179, 0, 0.0594], ["Si", "1a", 0.7839, 0, 0.8133], ["Si", "1a", 1.0174, 0, 0.7505], ["Si", "1a", 0.9758, 0, 0.2469], ["Si", "1a", 0.9966, 0, 0.4995], ["Si", "1b", 0.259, 0.5, 0.627], ["Si", "1b", 0.2224, 0.5, 0.1246], ["Si", "1b", 0.247, 0.5, 0.376], ["Si", "1b", 0.4792, 0.5, 0.1851], ["Si", "1b", 0.5212, 0.5, 0.6872], ["Si", "1b", 0.5013, 0.5, 0.4371], ["Si", "1b", 0.55, 0.5, 0.9385]], "relaxed_in": "r²SCAN", "starting_structure": "a calculated one from the Open Quantum Materials Database"}, "ground_state": {"method": "r²SCAN", "program": "our DFT code", "energy_above_hull_meV_per_atom": 62, "magnetic_order": "none"}, "run_times": {"this_property": ["Our DFT code, r²SCAN single point with Bader charges (32 atoms, 140 k-points): 61 s on 16 vCPUs (AMD EPYC)."]}}